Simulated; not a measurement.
{"formula": "RbCeCdTe3", "space_group": "Cmcm", "property": "electric field gradients and quadrupole couplings", "method": {"name": "r²SCAN+rVV10", "program": "dft", "known_error": "In our tests on 74 crystals, none a known magnet or with a U, 83 quadrupole couplings lay typically 10% from the measured ones, but small ones can be far off, and in four salts with nearly degenerate d orbitals Fe's Mössbauer splittings were mostly 1.6 to 3 times too large."}, "notes": ["The gradients are for atoms at rest. Vzz is the tensor's principal value of largest size. A coupling is the size of eQVzz/h, for the isotope's tabulated quadrupole moment Q (Stone, IAEA, INDC(NDS)-0833, 2021). A site's number counts its element's sites in the structure's order.", "Spin–orbit coupling is left out, which can move the gradients at and beside Ce and Te. In our tests it moved some heavy elements' by next to nothing, and Bi's in Bi₂Se₃ by over half.", "The gradients are those of the magnetic state, whose order, uneven filling of the orbitals or slight distortion can give a site a gradient or an asymmetry that the structure's symmetry forbids. Where it makes a site's atoms differ, the largest is given. An NQR line leaves out the hyperfine field of that order, which would split it.", "The remaining notes are on the crystal's structure and ground state.", "r²SCAN leaves the 4f electron of trivalent Ce at the Fermi level, which can make an insulator a metal. A partly filled 4f shell has several states in r²SCAN, and a calculation can end in one that is up to 0.1 eV per atom above the lowest.", "r²SCAN+rVV10 can choose the wrong magnetic order, or give one to a crystal that really has none."], "caution": "Some of these results are doubtful; see the notes after them.", "values": {"sites": {"Rb": {"Vzz_1e21_V_per_m2": 0.54, "asymmetry": 0.04, "Vzz_axis": "along b", "isotope": "87Rb", "quadrupole_coupling_size_MHz": 1.73, "highest_NQR_line_MHz": 0.865}, "Ce": {"Vzz_1e21_V_per_m2": null}, "Cd": {"Vzz_1e21_V_per_m2": -5.51, "asymmetry": 0.29}, "Te1": {"Vzz_1e21_V_per_m2": -17.4, "asymmetry": 0.91}, "Te2": {"Vzz_1e21_V_per_m2": 27.1, "asymmetry": 0.01}}}, "structure": {"cell": {"a": 4.613, "b": 15.912, "c": 12.066}, "sites": [["Rb", "4c", 0, 0.2496, 0.25], ["Ce", "4a", 0, 0, 0], ["Cd", "4c", 0, 0.5372, 0.25], ["Te", "4c", 0, 0.9281, 0.25], ["Te", "8f", 0, 0.3663, 0.5558]], "relaxed_in": "r²SCAN+rVV10", "starting_structure": "a calculated one from the Open Quantum Materials Database"}, "ground_state": {"method": "r²SCAN+rVV10", "program": "dft", "energy_above_hull_meV_per_atom": 0, "magnetic_order": "antiferromagnetic"}, "notes_on_the_results": {"notes": ["In 10²¹ V/m², Vzz comes out as +5.02 (asymmetry 0.15) at Ce. That isn't given as a value, since the f shell may be partly filled, and this calculation can't be relied on for which of its orbitals are filled.", "Where the asymmetry is near 1, Vzz's sign and axis say little.", "The remaining notes are on the crystal's structure and ground state.", "Beside the open 4f shell of trivalent Ce, the gap in r²SCAN+rVV10 usually opens at the 4f levels, and one of this size was typically a third of HSE06's in our tests."]}, "run_times": {"this_property": ["r²SCAN+rVV10 single point with electric field gradients (24 atoms, 48 k-points, spin-polarised): 1.9 min on 16 vCPUs (Intel Xeon)."]}}